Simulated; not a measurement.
{"title": "First ligand exchange, on hydroxylated bixbyite In₂O₃(111), with 3.4 bridging OH per nm²: InBr₃ monomer binds at O–H and loses Br as HBr", "sort": "first ligand exchange", "process": "Steps of this sort occur in a precursor's half-cycle of atomic layer deposition. These molecules and this surface are one of many combinations that were calculated for comparison, and need not be a working process.", "equation": "O–H* + InBr₃ → O–InBr₂* + HBr", "notation": "A star marks what is bound to the surface. InBr₃ arrives as a monomer. Such compounds can form dimers or chains, and the energies leave out what it takes to part those.", "surface": "hydroxylated bixbyite In₂O₃(111), with 3.4 bridging OH per nm²", "molecules": ["InBr₃, indium tribromide", "HBr, hydrogen bromide"], "series": [{"series": "on several surfaces: InBr₃ monomer binds at X–H and loses Br as HBr", "what_changes": "the surface", "here": "hydroxylated bixbyite In₂O₃(111), with 3.4 bridging OH per nm²"}, {"series": "on hydroxylated bixbyite In₂O₃(111), with 3.4 bridging OH per nm²: InL₃ binds at O–H and loses L as HL", "what_changes": "the ligand L", "here": "Br (monomer)"}], "method": {"slab": "The slab was cut from the bulk crystal, with 3 trilayers, of which the lowest is held. Water was split on it, at places that were sought with the learned potential PET-MAD and ranked in r²SCAN+rVV10. Its back has the same ending, which is held too. The cell has r²SCAN+rVV10's own lattice constants. For this record DFT relaxed all but the 49 held atoms of the slab's 138 (In₄₈H₁₂O₇₈), in a periodic cell of 14.32 by 14.32 Å at 120° (1.78 nm²) that is 25 Å high.", "dft": "Plane-wave PAW DFT in our DFT code, with a cutoff of 540 eV (around which the plane waves fade out), the Γ point alone, Gaussian smearing of 0.01 eV and a dipole correction. Each gas is one molecule in a box, at the same cutoff. Structures were converged on r²SCAN+rVV10's own forces, to 0.03 eV/Å unless a doubt says otherwise, by our optimiser, in which a learned potential only chooses the next point. Each energy is then a single point with a search for lower electronic states, magnetic ones included. The values in HSE06-D3(BJ), rev-vdW-DF2, RPBE and ωB97M-V are such single points on r²SCAN+rVV10's structures, and not those methods' own minima or saddles. RPBE has no dispersion term, so can put a state that dispersion binds, as it does a large adsorbed molecule, far too high.", "search": "Paths were searched with the potential PET-MAD (PET-MAD-S 1.6, learned from r²SCAN without spin), with D3(BJ) added. From 28 choices of reacting atoms it relaxed 221 poses with the bonds half made, tried to climb from 35 of them to saddles, and drove the bonds from 20 other starts, and found 16 paths, repeats included. The choices were of these sorts: at an OH bonded to two In, with that group's own hydrogen; at an OH bonded to three In, with that group's own hydrogen; at an OH bonded to three In, with the proton of a neighbour, an OH bonded to three In; at an OH bonded to three In, with the proton of a neighbour, an OH bonded to two In; at an OH bonded to two In, with the proton of a neighbour, an OH bonded to three In; at an O atom bonded to three In, with the proton of a neighbour, an OH bonded to two In; at an OH bonded to two In, with that group's own hydrogen, from a start that also touches an O atom bonded to four In; at an OH bonded to three In, with that group's own hydrogen, from a start that also touches an OH bonded to three In; and 2 more. A second learned potential made 159 further searches for saddles and relaxed 200 poses of the adsorbed gas. 7 of the lowest paths were then tried in DFT. The record gives one that runs downhill from the gas if there is one, and otherwise the lowest, preferring those without side reactions. Each saddle has a negative curvature in DFT, and was followed down on both sides. A lower path, or another reaction altogether, may exist. Any barrier between the gas and the path's start wasn't searched for in DFT.", "zero_point_terms": "They are harmonic, from the vibrations of 12 atoms at and around the reacting bonds, with all the others held. Each is for r²SCAN+rVV10's own states, and needn't suit a method whose value is between others.", "warnings": "The optimiser's points go through the program's interface for dynamics, which can warn of a trajectory's energy whenever the search jumps to an unrelated structure. A real change of electronic state at a given structure shows against its single point, and is then listed as a doubt."}, "known_errors": ["This sort of step missed our check against measurements. Against 4 measured apparent activation energies, of silanes with silica's OH and of water with Al–CH₃, with zero-point terms added, r²SCAN+rVV10 was off by 0.27 eV on average (31% of their mean size), and too low in 2. On the same structures the error was 0.26 eV (30%) in HSE06-D3(BJ), 0.28 eV (33%) in rev-vdW-DF2, 0.48 eV (56%) in RPBE. Of 5 differences over 0.3 eV between those cases, r²SCAN+rVV10 had the right sign in 3, and was off by 0.45 eV (55%) on average. One reference was measured in supercritical CO₂, and one is our slope through two measured rates. No barrier of a metal precursor, or on a nitride, was checked. As a rough test of energies, one molecule's ligand exchanges in r²SCAN+rVV10 released this share of a whole cycle's measured heat, which includes the film's condensation: 72% for Al₂O₃.", "In 97 random steps of this kind, searched with one potential, a second search with twice the tries found a path more than 0.1 eV lower, or one with no barrier, in 16, where barriers averaged 0.9 eV. Three slower ones hadn't ended, and neither search can find a mechanism that wasn't among its routes.", "On our structures, mostly of non-metals, VASP's single points repeated 133 of r²SCAN+rVV10's barriers to 0.008 eV on average (1% of their mean size), and 159 reaction energies to 0.012 eV (1%). A finer k-mesh moved such values by under 0.01 eV on average (under 1%), and by 0.17 eV at most.", "Energies are electronic ones, extrapolated to no smearing, with no zero-point, thermal or entropy terms and no spin–orbit coupling. They hold for this slab and coverage, and the slab's size wasn't varied for this case."], "doubts": ["Some of these results are doubtful; see the notes after them."], "reacting_bonds": {"site_and_mechanism": "at an OH bonded to three In, with that group's own hydrogen, from a start that also touches an O atom bonded to three In", "bonds_to_form": ["H134–Br140", "In139–O128"], "bonds_to_break": ["O128–H134"], "pairs_that_the_search_drew_together": ["In139–O125"], "bonds_free_to_break_or_stay": ["In139–Br140"]}, "outcome": "Two saddles were found on the path. The path's largest rise is from the adsorbed complex to the products apart.", "values": [{"quantity": "barrier", "definition": "The energy of saddle 2 less that of the adsorbed complex. It's the path's largest rise from a minimum to a later saddle. The path itself starts 0.11 eV above the latter, and no barrier between those two was calculated.", "eV": {"r²SCAN+rVV10": 2.05, "HSE06-D3(BJ)": 2.07, "rev-vdW-DF2": 1.71, "RPBE": 1.37, "ωB97M-V": 2.05}, "agreement": "The slab's 4 methods with dispersion span 0.36 eV, or 18% of r²SCAN+rVV10's value.", "zero_point_term_to_add_eV": {"r²SCAN+rVV10": -0.14}}, {"quantity": "saddle's energy from the gas"}, {"quantity": "reverse barrier, out of an earlier well", "definition": "The energy of saddle 1 less that of intermediate 1. It's the largest such rise on the way back from the path's end. Intermediate 1 comes before the step's own change is complete, and from the path's end back to it the largest rise is only 0.10 eV in r²SCAN+rVV10.", "eV": {"r²SCAN+rVV10": 0.35, "HSE06-D3(BJ)": 0.41, "rev-vdW-DF2": 0.3, "RPBE": 0.25, "ωB97M-V": 0.42}, "agreement": "The slab's 4 methods with dispersion span 0.12 eV, or 34% of r²SCAN+rVV10's value.", "zero_point_term_to_add_eV": {"r²SCAN+rVV10": -0.01}}, {"quantity": "largest rise", "definition": "Each method's own largest rise from one state to a later one, between the reactants and the products, among the states that it calculated. In r²SCAN+rVV10 it's from the adsorbed complex to the products apart.", "eV": {"r²SCAN+rVV10": 2.36, "HSE06-D3(BJ)": 2.42, "rev-vdW-DF2": 1.95, "RPBE": 1.37, "ωB97M-V": 2.34}, "agreement": "The slab's 4 methods with dispersion span 0.47 eV, or 20% of r²SCAN+rVV10's value.", "zero_point_term_to_add_eV": {"r²SCAN+rVV10": -0.16}}, {"quantity": "adsorption energy", "definition": "The energy of the adsorbed complex less that of the reactants apart. It's negative where the gas binds, before it reacts. Only places near the reacting sites were searched.", "eV": {"r²SCAN+rVV10": -2.66, "HSE06-D3(BJ)": -2.73, "rev-vdW-DF2": -2.11, "RPBE": -0.76, "ωB97M-V": -2.58}, "agreement": "The slab's 4 methods with dispersion agree on the sign, and span 0.62 eV, or 23% of r²SCAN+rVV10's value. RPBE, without dispersion, has the same sign as r²SCAN+rVV10.", "zero_point_term_to_add_eV": {"r²SCAN+rVV10": 0.02}}, {"quantity": "reaction energy", "definition": "The energy of the products apart less that of the reactants apart. It's negative where the step releases energy. The surface after was relaxed from this path's end, and may not be in its lowest form.", "eV": {"r²SCAN+rVV10": -0.3, "HSE06-D3(BJ)": -0.32, "rev-vdW-DF2": -0.16, "RPBE": 0.46, "ωB97M-V": -0.24}, "agreement": "The slab's 4 methods with dispersion agree on the sign, and span 0.16 eV, or 53% of r²SCAN+rVV10's value. RPBE, without dispersion, has the opposite sign to r²SCAN+rVV10.", "zero_point_term_to_add_eV": {"r²SCAN+rVV10": -0.14}}, {"quantity": "reaction energy to the lowest product found", "definition": "The same equation's energy, to the lowest product of a separate search over sites and conformers, which a learned potential proposed and DFT relaxed. No path to that product was calculated. This case's series take this value. Its route or site, before it relaxed: at an OH bonded to three In, with the proton of a neighbour, an OH bonded to two In. In it O128 is bonded to In139, In108, In105 and In115; O130 is bonded to H134, In139 and In115; H134 is bonded to O130; In139 is bonded to O128, O130, Br141 and Br142.", "eV": {"r²SCAN+rVV10": -0.55, "HSE06-D3(BJ)": -0.71, "rev-vdW-DF2": -0.36, "RPBE": 0.2, "ωB97M-V": -0.53}, "agreement": "The slab's 4 methods with dispersion agree on the sign, and span 0.35 eV, or 64% of r²SCAN+rVV10's value. RPBE, without dispersion, has the opposite sign to r²SCAN+rVV10."}, {"quantity": "reaction energy before anything leaves", "definition": "The energy of the path's end less that of the reactants apart.", "eV": {"r²SCAN+rVV10": -0.71, "HSE06-D3(BJ)": -0.75, "rev-vdW-DF2": -0.49, "RPBE": 0.53, "ωB97M-V": -0.6}, "agreement": "The slab's 4 methods with dispersion agree on the sign, and span 0.26 eV, or 37% of r²SCAN+rVV10's value. RPBE, without dispersion, has the opposite sign to r²SCAN+rVV10.", "zero_point_term_to_add_eV": {"r²SCAN+rVV10": -0.1}}, {"quantity": "desorption energy of what leaves", "definition": "The energy of the products apart less that of the path's end. It includes the surface's relaxation afterwards, and no barrier to it was searched for.", "eV": {"r²SCAN+rVV10": 0.41, "HSE06-D3(BJ)": 0.43, "rev-vdW-DF2": 0.33, "RPBE": -0.07, "ωB97M-V": 0.36}, "agreement": "The slab's 4 methods with dispersion agree on the sign, and span 0.10 eV, or 24% of r²SCAN+rVV10's value. RPBE, without dispersion, has the opposite sign to r²SCAN+rVV10.", "zero_point_term_to_add_eV": {"r²SCAN+rVV10": -0.04}}], "rate_constants": {"about": "log₁₀ of rates in s⁻¹ over one saddle at one site, by harmonic transition-state theory. Each takes its method's energies, and r²SCAN+rVV10's quantum vibrations of the atoms that the zero-point terms cover, with those under 50 cm⁻¹ raised to that. The spread is that of the methods with dispersion. It isn't the whole error, since tunnelling, other paths, anharmonic motion and the other atoms' entropy are left out. None is given where a barrier is too low for the theory, or from a molecule that the method binds by under 3kT. They haven't been checked against measurements, and aren't rates of growth or etching.", "tables": [{"of": "From the adsorbed complex over saddle 2. The molecule can desorb instead, so this doesn't rank gases by how readily they react. The products lie above this saddle, so the whole step can be far slower.", "rates": [{"celsius": 100, "log10_per_second": {"r²SCAN+rVV10": -12.1, "HSE06-D3(BJ)": -12.4, "rev-vdW-DF2": -7.6, "RPBE": -3.0, "ωB97M-V": -12.0}, "spread_in_decades": 4.8}, {"celsius": 200, "log10_per_second": {"r²SCAN+rVV10": -6.6, "HSE06-D3(BJ)": -6.7, "rev-vdW-DF2": -3.0, "RPBE": 0.7, "ωB97M-V": -6.5}, "spread_in_decades": 3.7}, {"celsius": 300, "log10_per_second": {"r²SCAN+rVV10": -2.9, "HSE06-D3(BJ)": -3.1, "rev-vdW-DF2": 0.0, "RPBE": 3.0, "ωB97M-V": -2.9}, "spread_in_decades": 3.1}, {"celsius": 400, "log10_per_second": {"r²SCAN+rVV10": -0.4, "HSE06-D3(BJ)": -0.5, "rev-vdW-DF2": 2.2, "RPBE": 4.7, "ωB97M-V": -0.3}, "spread_in_decades": 2.7}]}, {"of": "Backwards from intermediate 1 over saddle 1.", "rates": [{"celsius": 100, "log10_per_second": {"r²SCAN+rVV10": 7.9, "HSE06-D3(BJ)": 7.0, "rev-vdW-DF2": 8.5, "RPBE": 9.2, "ωB97M-V": 6.9}, "spread_in_decades": 1.6}, {"celsius": 200, "log10_per_second": {"r²SCAN+rVV10": 8.9, "HSE06-D3(BJ)": 8.2, "rev-vdW-DF2": 9.3, "RPBE": 9.9, "ωB97M-V": 8.1}, "spread_in_decades": 1.2}, {"celsius": 300, "log10_per_second": {"r²SCAN+rVV10": 9.5, "HSE06-D3(BJ)": 8.9, "rev-vdW-DF2": 9.9, "RPBE": 10.3, "ωB97M-V": 8.9}, "spread_in_decades": 1.0}, {"celsius": 400, "log10_per_second": {"r²SCAN+rVV10": 9.9, "HSE06-D3(BJ)": 9.5, "rev-vdW-DF2": 10.3, "RPBE": 10.6, "ωB97M-V": 9.4}, "spread_in_decades": 0.9}]}]}, "states": {"about": "All of these are r²SCAN+rVV10's, unless a key names another method. An atom's number is its place in the cell, and a bonded neighbour is any atom within about 1.3 times the sum of the covalent radii, which at a saddle can be a mere contact. Energies count from the surface before the step, with any arriving gas far away. An imaginary wavenumber is from DFT's curvature along a direction that the optimiser's model gave, so its size is a lower limit. Stiff vibrations are the harmonic ones above 1300 cm⁻¹, of the atoms around the reacting bonds alone. A slab's gap and edges are those of the whole thin slab at its k-points, surface states and underside included, so they aren't the material's own. Where a molecule has no bound empty level, its LUMO is a state of its box. The dipole is the whole cell's, and is positive where its positive end is on top.", "in_order": [{"state": "the surface before the step", "is": "a minimum", "lengths_Å": {"O128–H134": 0.96}, "stiff_vibrations_per_cm": [3814], "bonded_neighbours_Å": {"O125": "In105 2.12, In112 2.13, In116 2.17", "O128": "H134 0.96, In108 2.28, In115 2.31, In105 2.43", "H134": "O128 0.96"}, "bader_charges_e": {"O125": -1.26, "O128": -1.26, "H134": 0.57}, "gap_eV": {"r²SCAN+rVV10": 1.77, "HSE06-D3(BJ)": 2.74}, "band_edges_from_the_vacuum_eV": {"r²SCAN+rVV10": {"highest_filled": -5.76, "lowest_empty": -4.0}, "HSE06-D3(BJ)": {"highest_filled": -6.43, "lowest_empty": -3.69}}, "dipole_e_Å": 0.02}, {"state": "the arriving gas", "is": "a molecule of InBr₃", "lengths_Å": {"In139–Br140": 2.44}, "bonded_neighbours_Å": {"In139": "Br140 2.44, Br141 2.44, Br142 2.44", "Br140": "In139 2.44"}, "bader_charges_e": {"In139": 1.41, "Br140": -0.47}, "homo_lumo_gap_eV": {"r²SCAN+rVV10": 4.13, "HSE06-D3(BJ)": 4.93}}, {"state": "the adsorbed complex", "is": "a minimum off the path, the lowest that was found with the gas whole, which may lie at another site", "energy_eV": -2.66, "lengths_Å": {"In139–Br140": 2.54, "In139–O124": 2.18, "In139–O120": 2.31}, "stiff_vibrations_per_cm": [3790], "bonded_neighbours_Å": {"O120": "In107 2.20, In103 2.21, In111 2.27, In139 2.31", "O124": "In107 2.14, In139 2.18, In114 2.23, In115 2.36", "In139": "O124 2.18, O120 2.31, Br140 2.54, Br141 2.58, Br142 2.63", "Br140": "In139 2.54"}, "bader_charges_e": {"O120": -1.28, "O124": -1.28, "In139": 1.65, "Br140": -0.56, "sum over the atoms from the gas": -0.08}, "gap_eV": {"r²SCAN+rVV10": 1.71, "HSE06-D3(BJ)": 2.61}, "dipole_e_Å": -1.16, "other_bonds_since_the_reactants": "In114–Br142, O120–In139 and O124–In139 formed"}, {"state": "the path's start", "is": "a minimum", "energy_eV": -2.54, "lengths_Å": {"H134–Br140": 2.63, "In139–O128": 3.82, "O128–H134": 0.97, "In139–O125": 2.09, "In139–Br140": 2.5}}, {"state": "saddle 1", "is": "a saddle", "energy_eV": -1.37, "lengths_Å": {"H134–Br140": 1.96, "In139–O128": 2.22, "O128–H134": 1.0, "In139–O125": 2.16, "In139–Br140": 3.27}, "angles_deg": {"O128–H134–Br140": 159, "In139–Br140–H134": 49, "H134–O128–In139": 92, "Br140–In139–O128": 61}, "imaginary_wavenumber_per_cm": 61, "stiff_vibrations_per_cm": [2969], "bonded_neighbours_Å": {"O125": "In139 2.16, In112 2.22, In105 2.26, In116 2.29", "O128": "H134 1.00, In139 2.22, In105 2.27, In108 2.28", "H134": "O128 1.00", "In139": "O125 2.16, O128 2.22, Br142 2.46, Br141 2.51", "Br140": "none"}, "bader_charges_e": {"O125": -1.28, "O128": -1.3, "H134": 0.56, "In139": 1.63, "Br140": -0.66}, "gap_eV": {"r²SCAN+rVV10": 1.7, "HSE06-D3(BJ)": 2.46}, "dipole_e_Å": -1.23, "other_bonds_since_the_reactants": "In115–O128 parted"}, {"state": "intermediate 1", "is": "a minimum", "energy_eV": -1.71, "lengths_Å": {"H134–Br140": 2.02, "In139–O128": 2.16, "O128–H134": 0.99, "In139–O125": 2.08, "In139–Br140": 4.29}, "stiff_vibrations_per_cm": [3115], "bonded_neighbours_Å": {"O125": "In139 2.08, In112 2.17, In105 2.31, In116 2.31", "O128": "H134 0.99, In139 2.16, In105 2.25, In108 2.51", "H134": "O128 0.99", "In139": "O125 2.08, O128 2.16, Br142 2.45, Br141 2.51", "Br140": "In115 2.74"}, "bader_charges_e": {"O125": -1.28, "O128": -1.3, "H134": 0.58, "In139": 1.63, "Br140": -0.62}, "gap_eV": {"r²SCAN+rVV10": 1.58, "HSE06-D3(BJ)": 2.49}, "dipole_e_Å": -0.98, "other_bonds_since_the_reactants": "In115–Br140 formed, and In115–O128 parted"}, {"state": "saddle 2", "is": "a saddle", "energy_eV": -0.61, "lengths_Å": {"H134–Br140": 1.43, "In139–O128": 2.13, "O128–H134": 2.58, "In139–O125": 2.13, "In139–Br140": 4.13}, "angles_deg": {"O128–H134–Br140": 126, "In139–Br140–H134": 30, "H134–O128–In139": 78, "Br140–In139–O128": 61}, "imaginary_wavenumber_per_cm": 237, "stiff_vibrations_per_cm": [2505], "bonded_neighbours_Å": {"O125": "In139 2.13, In105 2.29, In116 2.29, In112 2.33", "O128": "In139 2.13, In108 2.23, In105 2.27, In115 2.53", "H134": "Br140 1.43", "In139": "O128 2.13, O125 2.13, Br142 2.48, Br141 2.51", "Br140": "H134 1.43"}, "bader_charges_e": {"O125": -1.27, "O128": -1.28, "H134": 0.15, "In139": 1.62, "Br140": -0.16}, "gap_eV": {"r²SCAN+rVV10": 1.71, "HSE06-D3(BJ)": 2.69}, "dipole_e_Å": -0.84}, {"state": "the path's end", "is": "a minimum", "energy_eV": -0.71, "lengths_Å": {"H134–Br140": 1.45, "In139–O128": 2.11, "O128–H134": 3.27, "In139–O125": 2.13, "In139–Br140": 4.04}, "stiff_vibrations_per_cm": [2301], "bonded_neighbours_Å": {"O125": "In139 2.13, In116 2.29, In105 2.29, In112 2.35", "O128": "In139 2.11, In108 2.23, In105 2.25, In115 2.51", "H134": "Br140 1.45", "In139": "O128 2.11, O125 2.13, Br142 2.50, Br141 2.52", "Br140": "H134 1.45"}, "bader_charges_e": {"O125": -1.27, "O128": -1.27, "H134": 0.18, "In139": 1.63, "Br140": -0.2}, "gap_eV": {"r²SCAN+rVV10": 1.72, "HSE06-D3(BJ)": 2.69}, "dipole_e_Å": -0.79}, {"state": "the surface after the step", "is": "a minimum", "lengths_Å": {"In139–O128": 2.12, "In139–O125": 2.15}, "bonded_neighbours_Å": {"O125": "In139 2.15, In105 2.28, In116 2.28, In112 2.36", "O128": "In139 2.12, In108 2.24, In105 2.28, In115 2.46", "In139": "O128 2.12, O125 2.15, Br142 2.47, Br141 2.52"}, "bader_charges_e": {"O125": -1.27, "O128": -1.28, "In139": 1.62}, "gap_eV": {"r²SCAN+rVV10": 1.72, "HSE06-D3(BJ)": 2.69}, "band_edges_from_the_vacuum_eV": {"r²SCAN+rVV10": {"highest_filled": -6.58, "lowest_empty": -4.86}, "HSE06-D3(BJ)": {"highest_filled": -7.26, "lowest_empty": -4.57}}, "dipole_e_Å": -0.8}, {"state": "the leaving gas", "is": "a molecule of HBr", "lengths_Å": {"H134–Br140": 1.42}, "stiff_vibrations_per_cm": [2637], "bonded_neighbours_Å": {"H134": "Br140 1.42", "Br140": "H134 1.42"}, "bader_charges_e": {"H134": 0.13, "Br140": -0.13}, "homo_lumo_gap_eV": {"r²SCAN+rVV10": 6.8, "HSE06-D3(BJ)": 7.32}}]}, "structures": {"about": "Positions in Å of the reacting groups and the atoms that hold them, with the vacuum along +z. The slab is periodic in its plane, so two bonded atoms may be printed a cell apart. The minima and saddles are r²SCAN+rVV10's.", "the path's start": "In105 5.33 9.48 14.07; In108 7.18 12.40 14.22; In112 7.32 6.20 14.48; In115 3.69 12.58 14.47; In116 8.82 9.34 14.48; O125 6.88 8.33 15.20; O128 5.47 11.45 15.38; H134 5.43 11.26 16.33; In139 6.61 8.33 17.27; Br140 4.45 9.40 17.91; Br141 8.43 9.85 18.21; Br142 7.22 5.95 17.71", "saddle 1": "In105 5.38 9.42 13.95; In108 7.21 12.33 14.21; In112 7.29 6.26 14.47; In115 3.56 12.62 14.53; In116 8.84 9.31 14.47; O125 6.91 8.32 15.20; O128 6.00 10.92 15.54; H134 5.38 11.42 16.14; In139 6.22 9.27 17.01; Br140 4.29 11.82 17.73; Br141 8.33 9.91 18.20; Br142 4.71 7.68 18.12", "saddle 2": "In105 5.34 9.50 13.94; In108 7.15 12.34 14.26; In112 7.29 6.26 14.47; In115 3.70 12.56 14.50; In116 8.82 9.33 14.47; O125 6.87 8.42 15.25; O128 5.63 11.20 15.43; H134 4.78 12.17 17.66; In139 6.17 9.69 16.82; Br140 5.16 13.44 18.21; Br141 8.19 10.05 18.27; Br142 4.07 9.38 18.11", "the path's end": "In105 5.34 9.49 13.94; In108 7.15 12.33 14.25; In112 7.29 6.26 14.48; In115 3.70 12.55 14.54; In116 8.82 9.33 14.46; O125 6.88 8.43 15.26; O128 5.62 11.18 15.40; H134 4.23 11.65 18.32; In139 6.18 9.72 16.81; Br140 4.24 13.06 17.98; Br141 8.17 10.18 18.29; Br142 4.17 9.23 18.21"}, "notes_on_the_results": {"doubts": ["At saddle 2 none of the step's own bonds is clearly forming or breaking: each is either well beyond a bond's length or little changed by the unstable mode, in which H134 moves most. So it's either a very loose saddle or that of another motion on the way, such as a group's turning. Values that rest on it are this path's, and a better path may lie lower."]}, "run_times": ["search for the step's paths with the learned potential PET-MAD and D3(BJ) (142 atoms): 7,430 s on 16 vCPUs (Intel Xeon).", "first guesses at the step's saddles with the learned potential PET-MAD and D3(BJ) (142 atoms): 592 s on 16 vCPUs (Intel Xeon).", "searches for saddles and their ends with a learned potential, and not DFT, 3 runs (142 atoms): 36 to 227 s each on one shared H100.", "turning groups about their bonds, with no energies: 3 s on 4 vCPUs (AMD EPYC).", "relaxations with a learned potential, and not DFT, 2 runs (140 to 142 atoms): 23 to 33 s each on one shared H100.", "checks of the proposed structures with the learned potential PET-MAD and D3(BJ), 2 runs (142 atoms): 36 to 1,308 s each on 8 vCPUs (AMD EPYC, Intel Xeon).", "r²SCAN+rVV10 relaxation in our DFT code, with the learned potential PET-MAD choosing the steps, 10 runs (138 to 142 atoms): 49 to 288 s each on 16 vCPUs (AMD EPYC, Intel Xeon).", "r²SCAN+rVV10 single point in our DFT code, with a search for lower electronic states, 15 runs (138 to 142 atoms): 71 to 240 s each on 16 vCPUs (AMD EPYC, AMD EPYC 9755, Intel Xeon, Intel Xeon 6975P-C).", "r²SCAN+rVV10 relaxation of a molecule in our DFT code, with the learned potential PET-MAD choosing the steps, 2 runs (2 to 4 atoms): 13 to 20 s each on 8 vCPUs (AMD EPYC).", "r²SCAN+rVV10 single point of a molecule in our DFT code, with a search for lower electronic states, 2 runs (2 to 4 atoms): 29 to 34 s each on 8 vCPUs (AMD EPYC 9755).", "r²SCAN+rVV10 search for saddles and their ends in our DFT code, with the learned potential PET-MAD choosing the steps (142 atoms): 3,090 s on 16 vCPUs (AMD EPYC).", "search for the lowest product with the learned potential PET-MAD and D3(BJ) (142 atoms): 517 s on 16 vCPUs (AMD EPYC).", "rev-vdW-DF2 single point in our DFT code, with a search for lower electronic states, 3 runs (138 to 142 atoms): 108 to 287 s each on 16 vCPUs (Intel Xeon).", "RPBE single point in our DFT code, with a search for lower electronic states, 3 runs (138 to 142 atoms): 46 to 73 s each on 16 vCPUs (Intel Xeon, Intel Xeon 6975P-C).", "HSE06-D3(BJ) single point in our DFT code, with a search for lower electronic states, 3 runs (138 to 142 atoms): 18 s each on one H100.", "ωB97M-V single point in our DFT code, with a search for lower electronic states, 3 runs (138 to 142 atoms): 35 to 41 s each on one H100.", "rev-vdW-DF2 single point of a molecule in our DFT code, with a search for lower electronic states, 2 runs (2 to 4 atoms): 13 to 20 s each on 8 vCPUs (AMD EPYC 9755).", "RPBE single point of a molecule in our DFT code, with a search for lower electronic states, 2 runs (2 to 4 atoms): 7 s each on 8 vCPUs (AMD EPYC).", "HSE06-D3(BJ) single point of a molecule in our DFT code, with a search for lower electronic states, 2 runs (2 to 4 atoms): 11 to 20 s each on 8 vCPUs (AMD EPYC, AMD EPYC 9755).", "ωB97M-V single point of a molecule in our DFT code, with a search for lower electronic states, 2 runs (2 to 4 atoms): 47 to 49 s each on 8 vCPUs (AMD EPYC, AMD EPYC 9755).", "rev-vdW-DF2 single points on 5 structures in our DFT code, with a search for lower electronic states (142 atoms): 666 s on 16 vCPUs (Intel Xeon).", "RPBE single points on 5 structures in our DFT code, with a search for lower electronic states (142 atoms): 374 s on 16 vCPUs (AMD EPYC 9755).", "HSE06-D3(BJ) single points on 5 structures in our DFT code, with a search for lower electronic states (142 atoms): 84 s on one H100.", "ωB97M-V single points on 5 structures in our DFT code, with a search for lower electronic states (142 atoms): 185 s on one H100.", "r²SCAN+rVV10 force constants by finite differences in our DFT code, 7 runs (138 to 142 atoms): 767 to 1,583 s each on 16 vCPUs (AMD EPYC, AMD EPYC 9755, Intel Xeon, Intel Xeon 6975P-C).", "r²SCAN+rVV10 force constants by finite differences in our DFT code, 2 runs (2 to 4 atoms): 29 to 71 s each on 8 vCPUs (AMD EPYC, AMD EPYC 9755)."]}